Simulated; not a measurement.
{"title": "Selective deposition: binding and first reactions of BuPO₃H₂ [butylphosphonic acid] on bare cubic TaN(100), distorted", "notation": "A star marks what is bound to the surface.", "series": [{"series": "Selective deposition: BuPO₃H₂ [butylphosphonic acid] on each surface", "what_changes": "the surface"}, {"series": "Selective deposition: each inhibitor on bare cubic TaN(100), distorted", "what_changes": "the inhibitor"}], "method": {"slab": "The slab was cut from the bulk crystal, with 3 atomic layers. The lowest is held at the bulk's places. The best arrangements from annealing with the learned potential PET-MAD-S were at most 0.01 eV lower in DFT. For this record DFT relaxed all but the 32 held atoms of the slab's 96 (Ta₄₈N₄₈), in a periodic cell of 12.41 by 12.41 Å at 90° (1.54 nm²) that is 27.5 Å high.", "dft": "Plane-wave PAW DFT, with a cutoff of 540 eV (around which the plane waves fade out), a 3×3 mesh of k-points centred on Γ, Gaussian smearing of 0.2 eV and a dipole correction. Each gas is one molecule in a box, at the same cutoff. Structures were converged on r²SCAN+rVV10's own forces, to 0.03 eV/Å unless a doubt says otherwise, by our optimiser, in which a learned potential only chooses the next point. Each energy is then a single point with a search for lower electronic states, magnetic ones included. The values in optB88-vdW, rev-vdW-DF2 and RPBE are such single points on r²SCAN+rVV10's structures, and not those methods' own minima or saddles. RPBE has no dispersion term, so can put a state that dispersion binds, as it does a large adsorbed molecule, far too high.", "search_for_poses": "Poses of the whole molecule were proposed by the learned potential PET-MAD-S 1.6.0 and another learned potential, from 240 starts and by brief heating. DFT relaxed 7 of the lowest. The bound state is the lowest that stayed whole, of those and of the reactions' own starts, and a lower one may exist.", "search_for_reactions": "The sorts of reaction were chosen by rule, from the molecule's groups and the face's sites. Each was searched with the potential PET-MAD (PET-MAD-S 1.6, learned from r²SCAN without spin), with D3(BJ) added, from many docked starts at a few sites of each kind and from the lowest poses, by climbing from half-made bonds and by driving them. It would flatten this face, so its forces on the face's atoms were shifted to vanish at DFT's structure. DFT followed the likeliest paths of the likeliest sorts, going by their tops and by how firmly their products are held. A product is its own path's, and a lower one may lie at another site. A saddle has a negative curvature in DFT, and was followed down on both sides. No barrier was searched for between the gas, the bound state and a path's own start. A lower path, or another reaction altogether, may exist.", "warnings": "The optimiser's points go through the program's interface for dynamics, which can warn of a trajectory's energy whenever the search jumps to an unrelated structure. A real change of electronic state at a given structure shows against its single point, and is then listed as a doubt.", "states": "All of these are r²SCAN+rVV10's, unless a key names another method. An atom's number is its place in the cell, and a bonded neighbour is any atom within about 1.3 times the sum of the covalent radii, which at a saddle can be a mere contact. Energies count from the surface before the step, with any arriving gas far away. An imaginary wavenumber is from DFT's curvature along a direction that the optimiser's model gave, so its size is a lower limit. Atoms' moments are Hirshfeld's. Where a molecule has no bound empty level, its LUMO is a state of its box. A d band's centre is taken from 10 eV below the Fermi level to 5 eV above. The dipole is the whole cell's, and is positive where its positive end is on top. Positions are those of the molecule and the atoms that hold it, with the vacuum along +z."}, "known_errors": ["This method's transition states missed our check against measurements: r²SCAN+rVV10 put 18 of 19, mostly of small molecules on silicon and metals, lower against the gas than experiments do, and was off by 0.38 eV on average (76% of their mean size, or 3.7 decades in a rate at 250 °C), and rev-vdW-DF2 by 0.30 eV (59%). A second check judged r²SCAN+rVV10's mean errors by pass marks that we fixed beforehand. Its measurements are mostly of small molecules, and its desorptions mostly of weakly bound ones, near 200 K. The 55 free-energy barriers to desorption from metals were 22% off, mostly too high, which passes, but is no better than guessing one value for all (rev-vdW-DF2 was 30% off, mostly too low, and misses). Without Au and Ag r²SCAN+rVV10's error is 32%, which would miss. The 31 on bare oxides and graphite were 18% off, which passes (rev-vdW-DF2 was 29% off, and misses). The 20 prefactors of desorption were 1.5 decades off, mostly too high, which only just passes, but is no better than guessing one value for all. The 16 free-energy barriers to a first reaction on metals were 26% off, mostly too low, which misses (rev-vdW-DF2 was 26% off, mostly too low, and misses). The 14 free-energy barriers to a layer's decomposition on metals were 51% off, mostly too high, which misses, and is no better than guessing one value for all (rev-vdW-DF2 was 50% off, and misses). The worst was four times too high, in a perfect layer that left its fragments no free site, and 3 more layers gave no value. The 10 chances that a precursor reacts at a collision were 4.2 decades off, too high in 8, which misses, and is no better than guessing one value for all (rev-vdW-DF2 was 4.0 decades off, too high in 8, and misses). About half of those references are our estimates from the dose that saturates a face, whereas the calculation is for its best site. The 12 chances that H₂ or CH₄ reacts at a collision with a metal were 1.6 decades off, too high in 12, which passes (rev-vdW-DF2 was 1.0 decades off, too high in 10, and passes). The 43 full layers' densities were 27% off, which misses. On metals the outcome was right for 42 of 43 molecules that react on heating, and 18 of 27 that leave whole, which misses. Another 5 of its slowest cases hadn't ended. No rate was checked for a precursor of Mo, Ru or Hf, on a native oxide, or for any precursor on a layer.", "In r²SCAN+rVV10, 39 bound states moved by 0.02 eV on average (1% of the binding), and by 0.2 eV at most. The tops of 34 fastest reactions moved by 0.11 eV (11% of the barrier): four were lower by 0.1 to 0.5 eV, and three were higher, the worst by 0.8 and 1.2 eV. Once a slower reaction's top fell by 0.5 eV, which made it the fastest. Both searches share their potentials and their rules for sites, so they can miss the same path.", "Outside the rates, energies are electronic ones, extrapolated to no smearing, with no zero-point, thermal or entropy terms and no spin–orbit coupling. They hold for this slab and coverage, and the slab's size wasn't varied for this case.", "The face is one ideal slab, without steps, defects or impurities other than any that its description names, and it carries one such molecule in each cell.", "These are calculated steps on ideal slabs, and no forecast of whether or where a film grows, even where the methods agree. A rule that we built on such steps called 22 of 50 published cases of selective deposition rightly (44%), where always saying “no selectivity” gets 25.", "The TaN(100) slab isn't in its lowest form. The values here count from the slab as it was prepared, unless they say otherwise. We didn't test whether a state has taken a lower form.", "Our TaN(100) has only three planes, which may be too few. "], "doubts": ["Real cubic TaN has vacancies. This perfect, thin slab distorts, which lifts one top N in four and lowers the energy by about 0.17 eV for each top Ta. That pattern is this cell's, not a measured one, and an adsorbate can change it.", "Some of these results are doubtful; see the notes after them."], "binding": {"value": {"quantity": "adsorption energy, which is negative where it binds. With its sign turned it's the barrier to desorption, if none lies in the way of adsorption", "eV": {"r²SCAN+rVV10": -2.79, "optB88-vdW": -2.55, "rev-vdW-DF2": -2.43, "RPBE": -1.0}, "agreement": "The slab's 3 methods with dispersion agree on the sign, and span 0.36 eV, or 13% of r²SCAN+rVV10's value. RPBE, without dispersion, has the same sign as r²SCAN+rVV10."}, "relaxed_poses_above_the_lowest_in_r²SCAN+rVV10_eV": "0.00 (it reacted), 0.34 (it reacted), 0.41 (it reacted), 0.98 (it reacted), 1.18, 1.24, 1.33. These are the relaxations' own energies, before any search for a lower magnetic state.", "held_by": "1 bond between its P and the face's N and 3 bonds between its O and the face's Ta", "shortest_distances_Å": {"its P to the face's N": 1.68, "its O to the face's Ta": 2.16}, "its_most_stretched_bond": "P–O, by 18%", "states": {"the surface alone": {"bonded_neighbours_Å": {"Ta65": "N49 2.13, N81 2.15, N84 2.21, N93 2.26, N96 2.31", "N81": "Ta70 2.15, Ta69 2.15, Ta65 2.15, Ta66 2.15, Ta38 2.69"}, "bader_charges_e": {"Ta65": 1.81, "N81": -1.67}, "moments_muB": {"cell": 0.01, "Ta65": -0.01, "N81": 0.0}, "work_function_eV": 3.34, "d_band_centres_from_the_fermi_level_eV": {"Ta65": -0.01}, "dipole_e_Å": 0.37}, "the free molecule": {"bonded_neighbours_Å": {"P101": "O102 1.47, O103 1.60, O104 1.60, C100 1.79", "O102": "P101 1.47"}, "bader_charges_e": {"P101": 3.63, "O102": -1.54}, "homo_lumo_gap_eV": {"r²SCAN+rVV10": 6.79}}, "the bound molecule": {"bonded_neighbours_Å": {"Ta65": "O102 2.16, N84 2.24, N49 2.24, N96 2.27, N93 2.27, N81 2.42", "N81": "P101 1.68, Ta70 2.14, Ta69 2.20, Ta66 2.20, Ta65 2.42", "P101": "O102 1.54, O104 1.87, O103 1.88, N81 1.68, C100 1.82", "O102": "P101 1.54, Ta65 2.16"}, "bader_charges_e": {"Ta65": 1.85, "N81": -1.89, "P101": 3.31, "O102": -1.5, "sum over the atoms from the gas": -0.05}, "moments_muB": {"cell": 0.6, "Ta65": 0.01, "N81": 0.0, "P101": 0.0, "O102": 0.0}, "work_function_eV": 2.71, "dipole_e_Å": 0.87}}, "vibrations": {"method": "r²SCAN+rVV10, harmonic, with imaginary wavenumbers written as negative", "moving_atoms": "C4H11NO3P", "zero_point_energy_less_the_reactants_eV": 0.07, "wavenumbers_per_cm": [3742, 3738, 3100, 3091, 3080, 3062, 3034, 3023, 3019, 3006, 2997, 1507, 1496, 1494, 1482, 1425, 1403, 1376, 1337, 1328, 1304, 1242, 1227, 1113, 1078, 1066, 1038, 1020, 969, 954, 913, 907, 889, 766, 757, 716, 712, 595, 549, 533, 462, 454, 411, 388, 374, 355, 352, 301, 274, 254, 227, 208, 176, 158, 140, 138, 105, 67, 40, -12]}, "positions_Å": "N49 4.61 4.83 8.08; Ta65 4.74 4.70 10.32; Ta66 4.76 7.67 10.31; Ta69 7.64 4.76 10.33; Ta70 7.71 7.72 10.21; N81 6.33 6.35 11.12; N84 6.25 3.06 10.48; N93 3.04 6.21 10.34; N96 3.14 3.11 10.33; C97 7.28 4.49 17.64; C98 6.73 5.59 16.75; C99 6.75 5.20 15.28; C100 6.22 6.32 14.39; P101 5.87 5.89 12.66; O102 4.81 4.80 12.47; O103 4.75 7.39 12.50; O104 7.39 4.81 12.52; H105 6.69 3.57 17.54; H106 8.31 4.25 17.38; H107 7.27 4.78 18.70; H108 7.32 6.50 16.88; H109 5.71 5.84 17.05; H110 7.77 4.94 14.98; H111 6.13 4.30 15.14; H112 5.28 6.71 14.78; H113 6.91 7.17 14.36; H114 3.87 7.22 12.87; H115 7.27 3.94 12.93"}, "notes_on_the_binding": ["In optB88-vdW the atoms' moments differ much from r²SCAN+rVV10's in the surface alone and the bound molecule.", "In rev-vdW-DF2 the atoms' moments differ much from r²SCAN+rVV10's in the surface alone and the bound molecule.", "In RPBE the atoms' moments differ much from r²SCAN+rVV10's in the surface alone and the bound molecule."], "reactions": [{"sort": "scission of its O–H bond at the face's N", "equation": "BuPO₃H₂ → O₂P(OH)Bu* + H*, by O–H scission, with the H going to the face's N", "reacting_bonds": {"where_the_path's_search_began": "with the molecule's H brought to an N atom bonded to five Ta, and its O to a Ta atom bonded to five N", "bonds_to_form": ["H114–N90"], "bonds_to_break": ["O103–H114"], "pairs_that_the_search_drew_together": ["O103–Ta75"]}, "outcome": "No barrier was found along this path. DFT followed it downhill to the reacted state. It starts 0.15 eV below the reactants apart, with the gas's nearest atom 2.8 Å from one of the surface's. DFT relaxed another start to a lower form of the product than the path's end, and that gives the reaction energy. No way to it was joined.", "doubts": ["Some of these results are doubtful; see the notes after them."], "values": [{"quantity": "reaction energy with all the products on the surface, from the reactants apart", "eV": {"r²SCAN+rVV10": -3.99, "optB88-vdW": -3.71, "rev-vdW-DF2": -3.46, "RPBE": -1.94}, "agreement": "The slab's 3 methods with dispersion agree on the sign, and span 0.53 eV, or 13% of r²SCAN+rVV10's value. RPBE, without dispersion, has the same sign as r²SCAN+rVV10."}], "notes": ["In optB88-vdW the atoms' moments differ much from r²SCAN+rVV10's in the surface before the step, the path's end and the products together on the surface.", "In rev-vdW-DF2 the atoms' moments differ much from r²SCAN+rVV10's in the surface before the step, the path's end and the products together on the surface.", "In RPBE the atoms' moments differ much from r²SCAN+rVV10's in the surface before the step, the path's end and the products together on the surface."], "states": [{"state": "the path's start", "is": "no minimum, but the point from which DFT's free relaxation began, as the potential's search placed it", "energy_eV": -0.15, "lengths_Å": {"H114–N90": 2.82, "O103–H114": 0.97, "O103–Ta75": 4.36}}, {"state": "the path's end", "is": "a minimum", "energy_eV": -3.55, "lengths_Å": {"H114–N90": 1.03, "O103–H114": 2.44, "O103–Ta75": 3.97}, "bonded_neighbours_Å": {"Ta75": "N59 2.10, N90 2.17, N91 2.19, N86 2.22, N87 2.32", "N90": "H114 1.03, Ta74 2.17, Ta75 2.17, Ta78 2.30, Ta79 2.31", "O103": "P101 1.52, Ta79 2.13", "H114": "N90 1.03"}, "bader_charges_e": {"Ta75": 1.83, "N90": -1.49, "O103": -1.52, "H114": 0.33, "sum over the atoms from the gas": -0.42}, "moments_muB": {"cell": 0.71, "Ta75": 0.04, "N90": 0.0, "O103": 0.0, "H114": 0.0}, "work_function_eV": 2.77, "dipole_e_Å": 0.82, "other_bonds_since_the_reactants": "Ta78–O102 and Ta79–O103 formed"}, {"state": "the products together on the surface", "bonded_neighbours_Å": {"Ta75": "N59 2.10, N91 2.19, N86 2.22, N90 2.25, N87 2.35", "N90": "H114 1.03, Ta74 2.21, Ta75 2.25, Ta78 2.27, Ta79 2.30", "O103": "P101 1.52, Ta79 2.11", "H114": "N90 1.03"}, "bader_charges_e": {"Ta75": 1.77, "N90": -1.52, "O103": -1.52, "H114": 0.35}, "moments_muB": {"cell": 0.95, "Ta75": 0.05, "N90": 0.0, "O103": 0.0, "H114": 0.0}, "work_function_eV": 2.86, "dipole_e_Å": 0.78}], "positions_Å": {"the products together on the surface": "N59 10.87 11.03 8.17; Ta67 17.13 10.87 10.30; Ta74 10.96 7.84 10.23; Ta75 10.98 10.75 10.25; Ta78 13.83 7.85 10.23; Ta79 13.84 10.76 10.35; N86 9.31 9.30 10.35; N87 9.31 12.39 10.35; N90 12.34 9.25 11.22; N91 12.37 12.43 10.52; C97 15.52 16.09 13.95; C98 15.53 14.74 14.65; C99 15.50 13.58 13.68; C100 15.53 12.22 14.37; P101 15.53 10.86 13.20; O102 16.81 10.85 12.40; O103 14.22 10.90 12.43; O104 15.52 9.55 14.12; H105 14.62 16.20 13.33; H106 16.38 16.20 13.29; H107 15.54 16.92 14.66; H108 16.42 14.66 15.28; H109 14.67 14.67 15.33; H110 16.36 13.66 12.99; H111 14.60 13.65 13.05; H112 14.67 12.09 15.02; H113 16.43 12.11 14.98; H114 12.35 9.27 12.25; H115 16.20 8.92 13.85"}, "notes_on_the_results": {"doubts": ["The single point of the surface before the step has a force of 0.10 eV/Å, where the run that made its structure had 0.03. That run had no spin, and the single point has moments.", "The program warned of the electronic state or energy of the path's start (density in vacuum).", "The single point of the path's end has a force of 0.14 eV/Å, where the run that made its structure had 0.03. That run had no spin, and the single point has moments.", "The single point of the products together on the surface has a force of 0.16 eV/Å, where the run that made its structure had 0.02. That run had no spin, and the single point has moments."]}}, {"sort": "scission of its O–H bond on the face's metal atoms", "equation": "BuPO₃H₂ → O₂P(OH)Bu* + H*, by O–H scission, on the face's metal atoms", "reacting_bonds": {"where_the_path's_search_began": "with the molecule's H brought to a Ta atom bonded to five N, and its O to a Ta atom bonded to five N", "bonds_to_break": ["O103–H114"], "pairs_that_the_search_drew_together": ["H114–Ta74", "O103–Ta73"]}, "outcome": "One saddle was found on the path.", "doubts": ["Some of these results are doubtful; see the notes after them."], "values": [{"quantity": "barrier, from the bound molecule to the highest saddle", "eV": {"optB88-vdW": 0.77, "rev-vdW-DF2": 0.78, "RPBE": 1.15}}, {"quantity": "energy of the highest saddle, from the reactants apart", "eV": {"optB88-vdW": -1.78, "rev-vdW-DF2": -1.65, "RPBE": 0.15}}, {"quantity": "reaction energy with all the products on the surface, from the reactants apart", "eV": {"r²SCAN+rVV10": -4.66, "optB88-vdW": -4.37, "rev-vdW-DF2": -4.14, "RPBE": -2.38}, "agreement": "The slab's 3 methods with dispersion agree on the sign, and span 0.52 eV, or 11% of r²SCAN+rVV10's value. RPBE, without dispersion, has the same sign as r²SCAN+rVV10."}], "notes": ["In optB88-vdW the atoms' moments differ much from r²SCAN+rVV10's in the surface before the step, the path's start, the saddle and the path's end.", "In rev-vdW-DF2 the atoms' moments differ much from r²SCAN+rVV10's in the surface before the step, the path's start, the saddle and the path's end.", "In RPBE the atoms' moments differ much from r²SCAN+rVV10's in the surface before the step, the path's start, the saddle and the path's end."], "states": [{"state": "the saddle", "is": "a saddle", "lengths_Å": {"O103–H114": 1.19, "H114–Ta74": 2.36, "O103–Ta73": 2.31}, "imaginary_wavenumber_per_cm": 1364, "bonded_neighbours_Å": {"Ta73": "N57 2.16, N92 2.19, N88 2.21, N89 2.21, N85 2.34, O103 2.31", "Ta74": "N90 2.13, N89 2.18, N58 2.22, N86 2.22, N85 2.33", "O103": "H114 1.19, P101 1.58, Ta73 2.31", "H114": "O103 1.19"}, "bader_charges_e": {"Ta74": 1.71, "O103": -1.43, "H114": 0.28, "sum over the atoms from the gas": -0.42}, "moments_muB": {"cell": 0.52, "Ta73": 0.0, "Ta74": 0.05, "O103": 0.02, "H114": 0.03}, "work_function_eV": 2.82, "dipole_e_Å": 0.79, "other_bonds_since_the_reactants": "Ta69–O102 formed"}, {"state": "the path's end", "is": "a minimum", "energy_eV": -4.66, "lengths_Å": {"O103–H114": 3.36, "H114–Ta74": 1.78, "O103–Ta73": 2.1}, "bonded_neighbours_Å": {"Ta73": "O103 2.10, N89 2.19, N92 2.20, N57 2.23, N88 2.24, N85 2.31", "Ta74": "H114 1.78, N90 2.18, N89 2.19, N86 2.22, N85 2.29, N58 2.34", "O103": "P101 1.52, Ta73 2.10", "H114": "Ta74 1.78"}, "bader_charges_e": {"Ta73": 2.1, "Ta74": 2.0, "O103": -1.51, "H114": -0.48, "sum over the atoms from the gas": -1.22}, "moments_muB": {"cell": 0.37, "Ta73": 0.0, "Ta74": 0.0, "O103": 0.0, "H114": 0.0}, "work_function_eV": 3.19, "dipole_e_Å": 0.5, "other_bonds_since_the_reactants": "Ta69–O102 formed"}], "notes_on_the_results": {"doubts": ["The single point of the surface before the step has a force of 0.10 eV/Å, where the run that made its structure had 0.03. That run had no spin, and the single point has moments.", "The single point of the path's start has a force of 0.14 eV/Å, where the run that made its structure had 0.02. That run had no spin, and the single point has moments.", "The single point of the saddle has a force of 0.16 eV/Å, where the run that made its structure had 0.02. That run had no spin, and the single point has moments.", "The single point of the path's end, whose energy is the one used, lies 0.05 eV below the run that made its structure, so the two are probably in different electronic states."]}}], "other_sorts_that_were_searched": [{"sort": "scission of one of its C–H bonds on the face's metal atoms", "equation": "BuPO₃H₂ → C₄H₁₀O₃P* + H*, by C–H scission, on the face's metal atoms", "outcome": "The potential ranked it behind those above, so DFT didn't follow it."}, {"sort": "scission of one of its C–H bonds at the face's N", "equation": "BuPO₃H₂ → C₄H₁₀O₃P* + H*, by C–H scission, with the H going to the face's N", "outcome": "The potential ranked it behind those above, so DFT didn't follow it."}], "rates": {"about": "Rates are by transition-state theory, from each named method's energies on r²SCAN+rVV10's structures, with a value for each temperature. The spread is the range of the methods' logarithms. rev-vdW-DF2 and optB88-vdW are close kin, so their agreement shows little. Gases are ideal, with their translation, rigid rotation, symmetry number and spin. Calculated vibrations are r²SCAN+rVV10's harmonic ones, of the whole molecule and of the surface's light atoms that it engages. A small imaginary one counts as real, and any under 50 cm⁻¹ is raised to that. Estimated vibrations come from a rule of ours, which turns a gas's rigid motions into soft vibrations and is fitted to calculated ones, so their prefactors are only typical ones. On 919 calculated states, most of them outside that fit, it misses the free energy's thermal part by 12% on average (about 13-fold in a rate at 280 °C), and by far more with bulky ligands, so it's shifted to match a like calculated state where there is one. Every site is taken to cover 0.2 nm², to match the calculated one, to ignore its neighbours and to trap each molecule that strikes it while it's empty. Desorption follows from that by detailed balance. “At once” marks a constant over kT/h, about 10¹³ s⁻¹, where this theory fails and no spread is given. A reaction's rate is how fast an unreacted site is converted for good, if that were its only reaction. A product can fall back until its by-product leaves, or until a further step uses it up, which is assumed to take a second. Only the time that a site spends unreacted is counted, so a rate can exceed that step's. A reaction with no barrier, whose product lies below the bound molecule, is taken straight from the gas, with no wait as that molecule, so its rate is an upper limit. An H atom that splits off an arriving molecule on a metal is assumed not to return. The rate includes the wait for a molecule, so it can't exceed the collisions, and methods that all reach that limit may still differ on the barrier. Tunnelling, other conformers and a weakly bound molecule's free gliding are left out, so the spread isn't the whole error. These are single steps on an ideal face, and not rates of growth.", "celsius": [150, 250, 350, 450], "gas_pressure_Pa": 10, "log10_collisions_with_a_site_per_second": [4.3, 4.3, 4.3, 4.2], "the_whole_molecule": {"vibrations": "calculated", "entropy_of_adsorption_J_per_mol_K_at_250_C_and_1_bar": -240, "desorption": {"log10_prefactor_per_second_at_250_C": 20.6, "log10_rate_constant_per_second": {"r²SCAN+rVV10": [-11.5, -5.3, -1.2, 1.8], "rev-vdW-DF2": [-7.2, -1.8, 1.8, 4.3], "optB88-vdW": [-8.6, -3.0, 0.8, 3.5], "spread": [4.3, 3.5, 3.0, 2.5]}}, "log10_share_of_sites_taken_if_it_did_not_react": {"r²SCAN+rVV10": [0.0, 0.0, 0.0, 0.0], "rev-vdW-DF2": [0.0, 0.0, 0.0, -0.4], "optB88-vdW": [0.0, 0.0, 0.0, -0.1], "spread": [0.0, 0.0, 0.0, 0.4]}}, "reactions": [{"equation": "BuPO₃H₂ → O₂P(OH)Bu* + H*, by O–H scission, with the H going to the face's N", "note": "No barrier was found on the path to its product, so its rate is an upper limit.", "vibrations": "calculated", "log10_chance_that_a_colliding_molecule_reacts_before_it_leaves": {"r²SCAN+rVV10": [0.0, 0.0, 0.0, 0.0], "rev-vdW-DF2": [0.0, 0.0, 0.0, 0.0], "optB88-vdW": [0.0, 0.0, 0.0, 0.0], "spread": [0.0, 0.0, 0.0, 0.0]}, "log10_rate_per_site_per_second_if_it_were_the_only_reaction": {"r²SCAN+rVV10": [4.3, 4.3, 4.3, 4.2], "rev-vdW-DF2": [4.3, 4.3, 4.3, 4.2], "optB88-vdW": [4.3, 4.3, 4.3, 4.2], "spread": [0.0, 0.0, 0.0, 0.0]}}, {"equation": "BuPO₃H₂ → O₂P(OH)Bu* + H*, by O–H scission, on the face's metal atoms", "vibrations": "calculated and estimated", "over_its_transition_state_from_the_bound_molecule": {"log10_prefactor_per_second_at_250_C": 13.7, "log10_rate_constant_per_second": {"rev-vdW-DF2": [4.6, 6.3, 7.5, 8.4], "optB88-vdW": [4.8, 6.5, 7.6, 8.5]}}, "log10_rate_per_site_per_second_if_it_were_the_only_reaction": {"r²SCAN+rVV10": [3.4, 4.3, 4.3, 4.2], "rev-vdW-DF2": [4.1, 4.3, 4.3, 4.2], "optB88-vdW": [4.2, 4.3, 4.3, 4.2], "spread": [0.8, 0.0, 0.0, 0.0]}}]}, "notes_on_the_results": {"doubts": ["The bound molecule's P has become five-fold, by a covalent bond to the face's N. The binding includes that addition, and no barrier to it was searched for.", "The single point of the surface alone has a force of 0.10 eV/Å, where the run that made its structure had 0.03. That run had no spin, and the single point has moments.", "The single point of the bound molecule has a force of 0.17 eV/Å, where the run that made its structure had 0.02. That run had no spin, and the single point has moments."]}, "run_times": ["placing of the adsorbate's starts, by geometry alone: 8 s on 4 vCPUs (Intel Xeon).", "relaxations with a learned potential, and not DFT, 2 runs (115 atoms): 2 to 45 s each on one shared H100.", "anneals by molecular dynamics, and relaxations with a learned potential, and not DFT, 3 runs (115 atoms): 24 to 46 s each on one shared H100.", "search for poses with the learned potential PET-MAD-S 1.6.0 and D3 (115 atoms): 850 s on 16 vCPUs (Intel Xeon).", "r²SCAN+rVV10 relaxation, with the learned potential PET-MAD choosing the steps, 10 runs (96 to 115 atoms): 387 to 6,120 s each on 16 vCPUs (AMD EPYC, Intel Xeon).", "r²SCAN+rVV10 single point, with a search for lower electronic states, 9 runs (96 to 115 atoms): 3,287 to 12,443 s each on 32 vCPUs (AMD EPYC, Intel Xeon).", "r²SCAN+rVV10 relaxation of a molecule in the DFT code, with the learned potential PET-MAD choosing the steps (19 atoms): 27 s on 8 vCPUs (AMD EPYC).", "r²SCAN+rVV10 single point of a molecule in the DFT code, with a search for lower electronic states (19 atoms): 38 s on 8 vCPUs (AMD EPYC).", "search for the step's paths with the learned potential PET-MAD and D3(BJ), 4 runs (115 atoms): 2,655 to 4,260 s each on 32 vCPUs (AMD EPYC).", "r²SCAN+rVV10 search for saddles and their ends in the DFT code, with the learned potential PET-MAD choosing the steps, 2 runs (115 atoms): 3,282 to 5,379 s each on 32 vCPUs (AMD EPYC, Intel Xeon).", "rev-vdW-DF2 single point of a molecule in the DFT code, with a search for lower electronic states (19 atoms): 21 s on 8 vCPUs (AMD EPYC).", "optB88-vdW single point of a molecule in the DFT code, with a search for lower electronic states (19 atoms): 32 s on 8 vCPUs (AMD EPYC).", "RPBE single point of a molecule in the DFT code, with a search for lower electronic states (19 atoms): 16 s on 8 vCPUs (AMD EPYC).", "rev-vdW-DF2 single point, with a search for lower electronic states, 4 runs (96 to 115 atoms): 484 to 1,544 s each on 32 vCPUs (AMD EPYC, Intel Xeon).", "optB88-vdW single point, with a search for lower electronic states, 4 runs (96 to 115 atoms): 493 to 1,499 s each on 32 vCPUs (AMD EPYC, Intel Xeon).", "RPBE single point, with a search for lower electronic states, 4 runs (96 to 115 atoms): 717 to 3,108 s each on 32 vCPUs (Intel Xeon).", "rev-vdW-DF2 single points on 3 structures in the DFT code, with a search for lower electronic states (115 atoms): 1,644 s on 32 vCPUs (AMD EPYC).", "optB88-vdW single points on 3 structures in the DFT code, with a search for lower electronic states (115 atoms): 2,205 s on 32 vCPUs (Intel Xeon).", "RPBE single points on 3 structures in the DFT code, with a search for lower electronic states (115 atoms): 5,378 s on 32 vCPUs (Intel Xeon).", "r²SCAN+rVV10 force constants by finite differences in the DFT code, 14 runs (96 to 115 atoms): 641 to 12,692 s each on 16 vCPUs (AMD EPYC, Intel Xeon).", "r²SCAN+rVV10 force constants by finite differences in the DFT code (19 atoms): 606 s on 8 vCPUs (AMD EPYC)."]}